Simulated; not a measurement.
{"series": "NbF5* + Si* → NbF4* + SiF* on NbSi₂(10-12)", "what_changes": "the layer that covers the face", "about": "These values are gathered from the members' own records, and the series may have further members that aren't given here. A pair of members is compared in the methods that have both. The methods disagree on it if two put it in opposite orders, each by more than any stated margin, and it's otherwise too close to tell if one is within that margin. Signs are counted likewise. A percentage is null where the mean size is within the margin. Agreement between methods doesn't show that they're right.", "quantities": [{"quantity": "the top above the reactants, in eV", "methods_and_checks": ["Plane-wave PAW DFT. rev-vdW-DF2 made the structures and vibrations, from starts that learned potentials proposed, and r²SCAN+rVV10, optB88-vdW and RPBE are single points on those structures. optB88-vdW is close kin to rev-vdW-DF2, so their agreement shows little. RPBE has no dispersion, so it binds large fragments too weakly, to the slab and to each other. A star marks what is adsorbed. Energies are electronic, with no zero-point energy unless they say so. PET-MAD ran with D3 dispersion. A covered cell keeps its whole layer, and no barrier to getting through that is counted. Against 15 barriers of small molecules on Ru, Rh, Ir and NiAl, derived from measurements (three are those of functionals that match molecular beams, one of them RPBE), the mean absolute error was 0.41 eV (46% of the mean size) in rev-vdW-DF2, 0.50 (55%) in r²SCAN+rVV10, 0.35 (39%) in optB88-vdW and 0.16 (18%) in RPBE. On average rev-vdW-DF2 put the 7 from the gas 0.56 eV (77%) too low, the 5 splittings on the surface 0.29 eV (31%) too low and the 3 recombinations 0.28 eV (22%) too high. In rev-vdW-DF2, 29 differences between them of over 0.2 eV (0.87 on average) were 58% off, and 86% had the right sign. So rev-vdW-DF2 missed our pass mark (0.2 eV and 25%, with differences under 50% off and 85% right in sign). RPBE met it. Trends between faces are barely tested. No measured case had a halogen, a precursor or a large ligand, or was on Mo or a silicide. That check is of clean faces. Among spectators only two values were checked, water's binding among O on Ru and CO's barrier to burning among O on Rh (with 0.44 of a layer, against the measured 0.5), and the mean absolute error was 0.18 eV (20% of the mean size) in rev-vdW-DF2, 0.33 (37%) in r²SCAN+rVV10, 0.18 (21%) in optB88-vdW and 0.27 (30%) in RPBE. These are too few for a pass."], "members": [{"member": "none", "rev-vdW-DF2": 0.63, "r²SCAN+rVV10": 0.82, "optB88-vdW": 0.73, "RPBE": 0.64}, {"member": "Si*, 21 in the cell, or 13.7 a nm²", "note": "Its own record lists doubts. ", "rev-vdW-DF2": 0.59, "r²SCAN+rVV10": 0.81, "optB88-vdW": 0.55, "RPBE": 0.63}], "agreement": {"margin": 0.05, "all methods but RPBE": {"on_each_member's_sign": {"agree": 2, "disagree": 0}, "on_each_pair's_order": {"agree": 0, "disagree": 0, "too_close_to_tell": 1}}, "all methods": {"on_each_member's_sign": {"agree": 2, "disagree": 0}, "on_each_pair's_order": {"agree": 0, "disagree": 0, "too_close_to_tell": 1}}, "r²SCAN+rVV10 against rev-vdW-DF2": {"on_each_member's_sign": {"agree": 2, "disagree": 0}, "on_each_pair's_order": {"agree": 0, "disagree": 0, "too_close_to_tell": 1}, "mean_difference": 0.205, "mean_absolute_difference_as_percent_of_the_mean_size": 33.6, "mean_absolute_difference_in_changes_between_members_as_percent_of_their_mean_size": null}, "optB88-vdW against rev-vdW-DF2": {"on_each_member's_sign": {"agree": 2, "disagree": 0}, "on_each_pair's_order": {"agree": 0, "disagree": 0, "too_close_to_tell": 1}, "mean_difference": 0.03, "mean_absolute_difference_as_percent_of_the_mean_size": 11.5, "mean_absolute_difference_in_changes_between_members_as_percent_of_their_mean_size": null}, "RPBE against rev-vdW-DF2": {"on_each_member's_sign": {"agree": 2, "disagree": 0}, "on_each_pair's_order": {"agree": 0, "disagree": 0, "too_close_to_tell": 1}, "mean_difference": 0.025, "mean_absolute_difference_as_percent_of_the_mean_size": 4.1, "mean_absolute_difference_in_changes_between_members_as_percent_of_their_mean_size": null}}}]}